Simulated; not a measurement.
{"formula": "C13H22N2O", "space_group": "P-1", "property": "Bader charges", "method": {"name": "r²SCAN+rVV10, with Bader's analysis of the density", "program": "our DFT code", "known_error": "In our tests on over 100 crystals, our DFT code's and VASP's mean charges of an element differed by 0.01 e in the median, and by about 0.3 e at most, in perchlorates, where our DFT code's match a calculation with all the electrons."}, "notes": ["Sites are numbered by element in the order of the structure's list, and are given only where an element's atoms differ by 0.05 e or more.", "A Bader charge is not an oxidation state: in a salt it's usually smaller, and in an alloy it also counts how the atoms share the space.", "Our own script averages the atoms' charges, and gives any maximum of the density on a bond between two like atoms of a non-metal or metalloid to those atoms.", "The remaining notes are on the crystal's structure and ground state.", "In a crystal of molecules, the gap in r²SCAN+rVV10 was typically 35 to 45% narrower than by G₀W₀ in our tests."], "values": {"mean_charges_e": {"C": 0.21, "H": 0.04, "O": -1.27, "N": -1.19}, "charges_of_unlike_sites_e": {"C1": 0.02, "C2": 0.01, "C3": 0.01, "C4": 0.69, "C5": 0.02, "C6": 0.01, "C7": 0.02, "C8": 0.01, "C9": 0.35, "C10": 0.01, "C11": 1.52, "C12": 0.03, "C13": 0.02, "H1": 0.0, "H2": 0.0, "H3": 0.37, "H4": 0.0, "H5": -0.01, "H6": 0.02, "H7": 0.0, "H8": 0.0, "H9": 0.0, "H10": 0.01, "H11": 0.02, "H12": 0.0, "H13": 0.0, "H14": -0.01, "H15": 0.51, "H16": 0.01, "H17": -0.01, "H18": 0.02, "H19": 0.01, "H20": 0.0, "H21": -0.01, "H22": 0.0, "N1": -1.06, "N2": -1.33}, "mean_basin_volumes_Å3": {"C": 7.5, "H": 6.4, "O": 17.6, "N": 13.4}}, "structure": {"cell": {"a": 5.588, "b": 9.941, "c": 10.511, "alpha": 86.77, "beta": 81.09, "gamma": 87.66}, "sites": [["C", "2i", 0.0271, 0.1619, 0.2293], ["C", "2i", 0.0864, 0.7215, 0.9732], ["C", "2i", 0.0894, 0.7121, 0.8285], ["C", "2i", 0.1692, 0.2544, 0.9552], ["C", "2i", 0.2523, 0.3144, 0.5188], ["C", "2i", 0.2857, 0.1401, 0.1599], ["C", "2i", 0.2871, 0.1298, 0.0156], ["C", "2i", 0.2858, 0.4017, 0.6296], ["C", "2i", 0.3667, 0.3199, 0.7439], ["C", "2i", 0.4069, 0.7679, 0.3036], ["C", "2i", 0.4365, 0.4113, 0.8431], ["C", "2i", 0.4793, 0.2278, 0.4764], ["C", "2i", 0.4489, 0.8579, 0.4098], ["H", "2i", -0.0103, 0.6237, 0.8115], ["H", "2i", 0.0267, 0.1715, 0.3326], ["H", "2i", 0.0095, 0.2814, 0.795], ["H", "2i", 0.0792, 0.9265, 0.7805], ["H", "2i", 0.0995, 0.2481, 0.5493], ["H", "2i", 0.1647, 0.6298, 0.0149], ["H", "2i", 0.1186, 0.4594, 0.6628], ["H", "2i", 0.1953, 0.8061, 0.9904], ["H", "2i", 0.1849, 0.0427, -0.0019], ["H", "2i", 0.2063, 0.3789, 0.4375], ["H", "2i", 0.2753, 0.6953, 0.7813], ["H", "2i", 0.2616, 0.6986, 0.3407], ["H", "2i", 0.3724, 0.0497, 0.1991], ["H", "2i", 0.285, 0.9195, 0.4399], ["H", "2i", 0.3498, 0.4129, 0.0422], ["H", "2i", 0.394, 0.2251, 0.1763], ["H", "2i", 0.3495, 0.8273, 0.2222], ["H", "2i", 0.4257, 0.475, 0.5965], ["H", "2i", 0.4066, 0.0726, 0.628], ["H", "2i", 0.4505, 0.1644, 0.3988], ["H", "2i", 0.371, 0.7065, 0.563], ["H", "2i", 0.4708, 0.1149, 0.9645], ["O", "2i", 0.4136, 0.4987, 0.1803], ["N", "2i", 0.1686, 0.2402, 0.8166], ["N", "2i", 0.3168, 0.3729, 0.9585]], "relaxed_in": "r²SCAN+rVV10", "starting_structure": "a measured one from the Crystallography Open Database"}, "ground_state": {"method": "r²SCAN+rVV10", "program": "our DFT code", "energy_above_hull_meV_per_atom": 78, "magnetic_order": "none"}, "notes_on_the_results": {"notes": ["The remaining notes are on the crystal's structure and ground state.", "Its volume ends 8% smaller than in the measured structure from which it began. The calculation leaves out thermal and zero-point expansion."]}, "run_times": {"this_property": ["Our DFT code, r²SCAN+rVV10 single point with Bader charges (76 atoms, 72 k-points): 80 s on 16 vCPUs (Intel Xeon)."]}}